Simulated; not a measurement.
{"formula": "TiCu2Zn3", "space_group": "P4/mmm", "property": "magnetic ground state among collinear orders", "method": {"name": "r²SCAN", "program": "dft", "known_error": "On metals with no moment on V to Ni or in an f shell in our tests, it told rightly whether a magnet has a net moment or is an antiferromagnet in 4 of 7, gave moments to 7 of 18 that have no magnetic order, and made weak magnets' moments several times too large. Its competing phases and elements may have used any of our builds. Put on one zero, their energies agreed within 0.13 meV per atom in nine of ten, but about one magnetic run in fifty ended in another state."}, "notes": ["The moments are spins alone, and a site's is that within a sphere whose radius is about 0.4 of its atom's shortest bond.", "r²SCAN can give a metal moments that are too large, or that the real one lacks, and can choose the wrong order."], "caution": "Some of these results are doubtful; see the notes after them.", "structure": {"cell": {"a": 2.839, "c": 9.987}, "sites": [["Ti", "1a", 0, 0, 0], ["Cu", "2g", 0, 0, 0.3451], ["Zn", "1d", 0.5, 0.5, 0.5], ["Zn", "2h", 0.5, 0.5, 0.1913]], "relaxed_in": "r²SCAN", "starting_structure": "a calculated one from the Alexandria database"}, "values": {"magnetic_order": "antiferromagnetic", "kind_of_order_is_decided_in_this_method": false, "net_moment_μB_per_formula_unit": 0.0, "site_moments_μB": {"Ti": [0.79, -0.79]}, "list_of_orders": [{"order": "the ground state's order (spins opposed in none of the Ti–Ti pairs at 2.84 Å and all at 9.99 Å)", "energy_meV_per_magnetic_atom": -3.1}, {"order": "spins opposed in none of the Ti–Ti pairs at 2.84 Å and half at 9.99 Å", "energy_meV_per_magnetic_atom": -0.1}, {"order": "parallel spins", "energy_meV_per_magnetic_atom": 0}, {"order": "spins opposed in 1/4 of the Ti–Ti pairs at 2.84 Å and none at 9.99 Å", "energy_meV_per_magnetic_atom": 5.2}, {"order": "spins opposed in all of the Ti–Ti pairs at 2.84 Å and none at 9.99 Å (0.2 μB on Ti)", "energy_meV_per_magnetic_atom": 77}]}, "ground_state": {"method": "r²SCAN", "program": "dft", "energy_above_hull_meV_per_atom": 22}, "notes_on_the_results": {"notes": ["By their coarse meshes of k-points, the list's energies can be several meV off.", "The magnetic order is undecided, since the lowest states are too close to rank with confidence. One of them has a net moment of 0.9 μB per formula unit, and the values are for another. Spins are parallel out to 8.98 Å, and opposed in all of the Ti–Ti pairs at 9.99 Å and in none at 10.24 Å. The spins form alternating (001) layers, 10.0 Å apart.", "This is the lowest state found from 11 collinear starts. The list's distances and energies, per Ti, are from rougher runs with fewer k-points, on the structure relaxed from parallel spins. With the full k-points, and relaxed only where that promised a gain, this state lies 1.4 meV per Ti below parallel spins. Relaxing this order promised next to no gain, so its structure is the one to which the parallel start relaxed. The list leaves out further states, from +7.5 up."]}}